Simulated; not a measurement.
{"formula": "Rb6Au2ICl3", "space_group": "C2/m", "property": "Bader charges", "method": {"name": "r²SCAN+rVV10, with Bader's analysis of the density", "program": "our DFT code", "known_error": "In our tests on over 100 crystals, our DFT code's and VASP's mean charges of an element differed by 0.01 e in the median, and by about 0.3 e at most, in perchlorates, where our DFT code's match a calculation with all the electrons."}, "notes": ["A Bader charge is not an oxidation state: in a salt it's usually smaller, and in an alloy it also counts how the atoms share the space.", "Our own script averages the atoms' charges, and gives any maximum of the density on a bond between two like atoms of a non-metal or metalloid to those atoms.", "The values leave out spin–orbit coupling.", "The remaining notes are on the crystal's structure and ground state.", "In our tests on compounds of Rh, Ir, Pd, Pt or Au with oxygen or a halogen, the gap in r²SCAN+rVV10 was typically 30 to 50% narrower than HSE06's, which may itself be too wide."], "structure": {"cell": {"a": 20.981, "b": 4.765, "c": 9.646, "beta": 104.4}, "sites": [["Rb", "4i", 0.1635, 0, 0.5925], ["Rb", "4i", 0.1743, 0, 0.0791], ["Rb", "4i", 0.4975, 0, 0.2702], ["Au", "4i", 0.332, 0, 0.6631], ["I", "2a", 0, 0, 0], ["Cl", "2c", 0, 0, 0.5], ["Cl", "4i", 0.3347, 0, 0.1672]], "relaxed_in": "r²SCAN+rVV10", "starting_structure": "a calculated one from the Alexandria database"}, "values": {"mean_charges_e": {"Rb": 0.83, "Au": -0.79, "I": -0.8, "Cl": -0.86}, "mean_basin_volumes_Å3": {"Rb": 29.3, "Au": 52.4, "I": 59.0, "Cl": 40.8}}, "ground_state": {"method": "r²SCAN+rVV10", "program": "our DFT code", "energy_above_hull_meV_per_atom": 52, "magnetic_order": "none"}, "run_times": {"this_property": ["Our DFT code, r²SCAN+rVV10 single point with Bader charges (12 atoms, 96 k-points): 20 s on 16 vCPUs (Intel Xeon)."]}}